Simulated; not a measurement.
{"formula": "NaPaSe2", "space_group": "R-3m", "property": "relaxed structure and formation energy", "method": {"name": "r²SCAN+rVV10", "program": "dft", "known_error": "On compounds of Pa to Cm in our tests, with or without rVV10, it missed over 50 measured formation enthalpies by 0.07 to 0.08 eV per atom and 147 volumes by 2.2% on average. Its competing phases and elements may have used any of our builds. Put on one zero, their energies agreed within 0.13 meV per atom in nine of ten, but about one magnetic run in fifty ended in another state."}, "notes": ["A learned potential took the relaxation's first steps, and DFT finished it. No distortion of lower symmetry was looked for, except any that an order of spins or orbitals brings, so the crystal may be unstable against one.", "The values with spin–orbit coupling rest on a further run, with no atom moved and the spins started along c. All the others leave it out. With Pa to Cm we haven't tested the coupling's effect on the formation energy against measurement, and it can differ much between functionals and between programs.", "The hull is built from a list of measured and predicted phases of these elements, in the same method. Most of those were relaxed by a learned potential and then loosely by DFT, which in a few left the potential's cell as it was.", "In our tests the cohesive energies of Th to Cm missed by up to 1 eV per atom.", "The states at the Fermi level are averaged over about 0.1 eV.", "The formation energy is relative to bcc Na, tetragonal Pa and trigonal Se.", "Our list of phases has no other structure of this formula, so none was compared.", "Few compounds of Pa have been made, so a missing competing phase is likelier than usual.", "A partly filled 5f shell has several states in r²SCAN, and a calculation can end in one that is up to 0.1 eV per atom above the lowest, with another gap and another ranking of the magnetic orders.", "The moments on protactinium are the spins alone, without the orbital moment, which opposes the spin and is usually as large or larger. The real moments on protactinium, and their order, may be quite different, or they may vanish.", "Protactinium has no stable isotope, so this crystal is radioactive.", "r²SCAN puts the filled 5f levels of protactinium too high and the empty ones too low, which can close a gap.", "r²SCAN+rVV10 can give a metal moments that are too large, or that the real one lacks, and can choose the wrong order."], "caution": "Some of these results are doubtful; see the notes after them.", "values": {"formation_energy_eV_per_atom": -1.493, "energy_above_hull_meV_per_atom": 32, "cohesive_energy_eV_per_atom": 4.84, "band_gap_eV": 0.0, "states_at_fermi_level_per_eV_per_atom": 0.41, "unenhanced_sommerfeld_coefficient_mJ_per_K2_per_mol_of_atoms": 0.98, "density_g_per_cm3": 6.74, "volume_Å3_per_atom": 25.37, "magnetic_order": "antiferromagnetic", "kind_of_order_is_decided_in_this_method": true, "net_moment_μB_per_formula_unit": 0.0, "formation_energy_with_spin_orbit_eV_per_atom": -1.489, "band_gap_with_spin_orbit_eV": 0.0, "states_at_fermi_level_with_spin_orbit_per_eV_per_atom": 0.58, "dimensions_of_bonding": 3, "is_polar": false, "nearest_neighbours_Å": {"Pa–Se": 2.92, "Na–Se": 2.97}, "neighbours": {"Na": "6 Se at 2.97 Å [NaSe₆ octahedron, angles 86 to 94°]", "Pa": "6 Se at 2.92 Å [PaSe₆ octahedron]", "Se": "3 Pa at 2.92 Å and 3 Na at 2.97 Å"}, "lowest_mixture_of_other_formulas": [{"formula": "Na2PaSe3", "space_group": "C2/m", "share_of_atoms": 0.75, "formation_energy_eV_per_atom": -1.581, "structure_is_from": "OQMD"}, {"formula": "PaSe", "space_group": "C2/m", "share_of_atoms": 0.25, "formation_energy_eV_per_atom": -1.358, "structure_is_by_analogy": true}], "energy_above_that_mixture_meV_per_atom": 32}, "structure": {"cell": {"a": 4.049, "c": 21.441}, "sites": [["Na", "3a", 0, 0, 0], ["Pa", "3b", 0, 0, 0.5], ["Se", "6c", 0, 0, 0.2483]], "relaxed_in": "r²SCAN+rVV10", "before_relaxation": {"source": "a calculated one from the Open Quantum Materials Database", "space_group": "R-3m", "cell": {"a": 4.053, "c": 21.75}, "sites": [["Na", "3a", 0, 0, 0], ["Pa", "3b", 0, 0, 0.5], ["Se", "6c", 0, 0, 0.2465]]}}, "notes_on_the_results": {"notes": ["Through its 6 Se, Na shares edges with 6 Na and 6 Pa, and corners with 6 Pa. Through its 6 Se, Pa shares edges with 6 Na and 6 Pa, and corners with 6 Na.", "The starting structure's symmetry leaves electrons in a partly filled degenerate level, so strains that split it were tried too, and led to this state.", "Spin–orbit coupling, which the search of orders leaves out, splits an f shell's levels by itself, so the real crystal may gain nothing by distorting.", "A distortion to a lower symmetry strains the crystal by up to 1.3%, which is averaged out in the structure that is given.", "Spin–orbit coupling's change in the states at the Fermi level is so large that it may come from a sharp peak in the density of states, and is then unreliable."]}, "run_times": {"relaxation_and_ground_state": ["The learned potential PET-MAD, first guess at the structure, which DFT may not use (4 atoms): 9 s on 4 vCPUs (AMD EPYC).", "r²SCAN+rVV10 single point, 17 runs: from 6 s (4 atoms, 500 k-points, light settings) to 30 s (4 atoms, 480 k-points, spin-polarised, light settings) on 4 vCPUs (Intel Xeon), summing to 5.2 min.", "r²SCAN+rVV10 single point, 14 runs (spin-polarised): from 9 s (16 atoms, 196 k-points, light settings) to 34 s (16 atoms, 256 k-points, light settings) on 16 vCPUs, summing to 4.6 min.", "r²SCAN+rVV10 relaxation, 5 runs (spin-polarised): from 14 s (4 atoms, 400 k-points, 5 steps) to 46 s (8 atoms, 200 k-points, 5 steps) on 16 vCPUs (Intel Xeon), summing to 2.5 min.", "r²SCAN+rVV10 single point, 2 runs (spin-polarised, light settings): 29 s (4 atoms, 196 k-points) and 62 s (8 atoms, 98 k-points) on 4 vCPUs (Intel Xeon).", "r²SCAN+rVV10 relaxation (8 atoms, 1,323 k-points, spin-polarised, 5 steps): 2.5 min on 16 vCPUs (Intel Xeon).", "r²SCAN+rVV10 single point with band energies (8 atoms, 432 k-points, bands at 282 k-points, spin-polarised): 29 s on 16 vCPUs (Intel Xeon).", "r²SCAN+rVV10 single point with density of states (8 atoms, 98 k-points, 784-point k-mesh for the density of states, spin-polarised): 19 s on 16 vCPUs (Intel Xeon).", "r²SCAN+rVV10+SOC single point with density of states (8 atoms, 98 k-points, 784-point k-mesh for the density of states): 73 s on 16 vCPUs (Intel Xeon).", "Together these used 3.5 vCPU-hours."]}}